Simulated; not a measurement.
{"formula": "NaNi4(CO3)3(OH)3·3H2O", "space_group": "P6_3", "property": "band gap and magnetic moments under pressure", "method": {"name": "r²SCAN+U+rVV10 (U = 2.4 eV on Ni), from cells of slightly less and more volume with the shape and atoms relaxed, at 0 K", "program": "dft", "known_error": "In our tests of r²SCAN on nine mostly stiff crystals without moments, the gap's dE/d ln V was on average 1.0 eV from the measured one and its dE/dP 7 meV per GPa, though a soft crystal's error per GPa can be many times that, and those tests say nothing of a magnet's slopes."}, "notes": ["The remaining notes are on the crystal's structure and ground state.", "In our tests on oxides of divalent Mn or Ni, the gap in r²SCAN with a U was mostly too narrow, by up to 1.8 eV.", "r²SCAN+U+rVV10 can choose the wrong magnetic order, or give one to a crystal that really has none."], "structure": {"cell": {"a": 10.269, "c": 6.051}, "sites": [["Na", "2a", 0, 0, -0.0108], ["Ni", "2b", "1/3", "2/3", 0.2281], ["Ni", "6c", 0.0024, 0.4878, 0.1165], ["H", "6c", 0.0288, 0.2399, 0.2111], ["H", "6c", 0.0825, 0.8044, 0.2358], ["H", "6c", 0.1628, 0.4437, 0.4334], ["C", "6c", 0.2175, 0.7817, 0.8586], ["O", "6c", 0.0859, 0.4216, 0.8578], ["O", "6c", 0.0925, 0.1966, 0.2413], ["O", "6c", 0.139, 0.5187, 0.381], ["O", "6c", 0.1368, 0.7343, 0.6851], ["O", "6c", 0.1823, 0.7019, 0.0369]], "relaxed_in": "r²SCAN+U+rVV10 (U = 2.4 eV on Ni)", "starting_structure": "a calculated one from the Materials Project"}, "values": {"gap_slope_with_pressure_meV_per_GPa": null, "gap_slope_with_log_volume_eV": null, "least_direct_gap_slope_with_log_volume_eV": null, "log_moment_slope_with_log_volume": null, "hydrostatic_bulk_modulus_GPa": null}, "ground_state": {"method": "r²SCAN+U+rVV10", "program": "dft", "energy_above_hull_meV_per_atom": 6, "band_gap_eV": 4.11, "magnetic_order": "antiferromagnetic"}, "notes_on_the_results": {"notes": ["Under pressure the structure rearranges, with atoms moving by up to 0.13 Å, so the numbers that follow may be far off, and don't count as results. With 2% less and more volume (steps of 0.02 in ln V), and the shape and atoms relaxed, in the same magnetic order, the pressure changes by +1.54 and −1.31 GPa, which is a bulk modulus of 71.2 GPa. Each 1% of volume changes a by 0.35% and c by 0.31%. The r²SCAN+U+rVV10 gap changes by −3 meV when squeezed and by +1 meV when stretched, so dE/d ln V is 0.09 eV and dE/dP is −1.3 meV per GPa. The gap stays direct, so the least direct gap has nearly the same slope. The integral of the spin density's size, which is 0.25 μB per atom, changes by −0.05% when squeezed and by +0.05% when stretched, so d ln m/d ln V is 0.03."]}, "run_times": {"this_property": ["r²SCAN+U+rVV10 relaxation in a fixed cell, 5 runs (64 atoms, 96 k-points, spin-polarised): from 2.6 min (3 steps) to 11 min (8 steps) on 16 vCPUs (Intel Xeon), summing to 31 min.", "r²SCAN+U+rVV10 single point with band energies, 3 runs (64 atoms, 96 k-points, spin-polarised): from 74 s to 2.5 min (both of those: bands at 45 k-points) on 16 vCPUs, summing to 5.3 min.", "Together these used 9.6 vCPU-hours."]}}